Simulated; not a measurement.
{"formula": "PuSn2F8", "space_group": "C2/m", "property": "band gap", "method": {"name": "HSE06, without phonons or spin–orbit coupling", "program": "dft", "known_error": "We have no test on such magnets, and in our tests on four magnetic dioxides of actinides HSE06 missed the measured gap by 0.3 eV on average."}, "notes": ["The least direct gap is taken within one spin.", "Spin–orbit coupling, which is left out, splits a partly filled f shell, and may change this gap markedly.", "Coordinates of k are in the reciprocal axes of the conventional cell.", "The remaining notes are on the crystal's structure and ground state.", "A partly filled 5f shell has several states in r²SCAN, and a calculation can end in one that is up to 0.1 eV per atom above the lowest, with another gap and another ranking of the magnetic orders.", "r²SCAN puts the filled 5f levels of plutonium too high and the empty ones too low, so the real gap may be much wider than r²SCAN's, as it was by 1.5 to 2 eV in our tests of three dioxides.", "r²SCAN+rVV10 can choose the wrong magnetic order, or give one to a crystal that really has none."], "caution": "The crystal's structure or ground state is in some doubt; see the notes after the results.", "structure": {"cell": {"a": 7.196, "b": 7.615, "c": 7.147, "beta": 115.5}, "sites": [["Pu", "2a", 0, 0, 0], ["Sn", "4i", 0.3303, 0, 0.7024], ["F", "4i", 0.027, 0, 0.6924], ["F", "4i", 0.3356, 0, 0.0195], ["F", "8j", 0.1826, 0.2192, 0.1998]], "relaxed_in": "r²SCAN+rVV10", "starting_structure": "a calculated one from the Alexandria database"}, "values": {"band_gap_eV": 2.0, "gap_type": "indirect", "valence_top_at": "Γ", "conduction_bottom_at": "zone-boundary point k = (0.5, 0.5, 0)", "least_direct_gap_eV": 2.04, "least_direct_gap_at": "Γ", "band_gap_with_spin_orbit_eV": null}, "ground_state": {"method": "r²SCAN+rVV10", "program": "dft", "energy_above_hull_meV_per_atom": 81, "band_gap_eV": 0.95, "band_gap_with_spin_orbit_eV": 1.11, "magnetic_order": "ferromagnetic", "kind_of_order_is_decided_in_this_method": false}, "notes_on_the_results": {"notes": ["Both edges belong to the majority spin.", "HSE06 with spin–orbit coupling isn't set up here for magnets. The change that the coupling makes in r²SCAN+rVV10 would leave a gap of 2.16 eV, but what it does to this partly filled shell there needn't hold in HSE06.", "The remaining notes are on the crystal's structure and ground state.", "The crystal's relaxation moved far from the starting structure.", "The ground state's moments on plutonium are the spins alone, without the orbital moments that spin–orbit coupling brings. The real moments on plutonium, and their order, may be quite different, or they may vanish.", "The magnetic order is undecided, since the lowest states are too close to rank with confidence.", "The gap depends on the order: in r²SCAN+rVV10 and on the same k-points, another state, with opposed spins and no net moment, has a gap that is 0.05 eV wider."]}, "run_times": {"this_property": ["HSE06 single point with band energies, 2 runs (11 atoms, 45 k-points, bands at 6 k-points, spin-polarised): 2.5 to 2.6 min each on 16 vCPUs (AMD EPYC).", "PBEsol+U single point, 2 runs (11 atoms, 18 k-points, spin-polarised): 8 to 11 s each on 4 vCPUs (AMD EPYC).", "PBEsol+U search for the lowest filling of the orbitals (11 atoms, 18 k-points, spin-polarised, light settings): 39 s on 4 vCPUs (AMD EPYC).", "Together these used 86 vCPU-minutes."]}}